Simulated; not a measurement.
{"formula": "KBePO4", "space_group": "Pna2_1", "property": "band gap", "method": {"name": "HSE06, without phonons or spin–orbit coupling, but for the values that name the coupling", "program": "dft"}, "values": {"band_gap_eV": 7.21, "gap_type": "direct", "valence_top_at": "Γ", "conduction_bottom_at": "Γ", "least_direct_gap_eV": 7.21, "band_gap_with_spin_orbit_eV": 7.21}, "structure": {"cell": {"a": 8.342, "b": 8.503, "c": 4.93}, "sites": [["K", "4a", 0.0019, 0.2133, 0], ["Be", "4a", 0.1836, 0.4113, 0.5112], ["P", "4a", 0.191, 0.5813, 0.0126], ["O", "4a", 0.009, 0.5914, 0.0126], ["O", "4a", 0.241, 0.2388, 0.6096], ["O", "4a", 0.2474, 0.043, 0.2255], ["O", "4a", 0.2486, 0.4513, 0.2085]], "relaxed_in": "r²SCAN", "starting_structure": "a measured one from the Crystallography Open Database"}, "ground_state": {"method": "r²SCAN", "program": "dft", "energy_above_hull_meV_per_atom": 0, "band_gap_eV": 6.07, "magnetic_order": "none"}, "notes_on_the_results": {"notes": ["Spin–orbit coupling doesn't change the gap in r²SCAN on this structure, and so is taken not to change HSE06's."], "on_the_method": {"known_error": "In our tests on 19 crystals other than halides to which it gave over 6 eV, HSE06 missed the measured gap, mostly an edge of absorption, by 0.65 eV on average, and was usually too narrow."}}, "run_times": {"this_property": ["HSE06 single point (28 atoms, 16 k-points): 22 s on 16 vCPUs (AMD EPYC).", "r²SCAN+SOC single point with band energies (28 atoms, 24 k-points, with a search for the band edges over many further k-points): 1.8 min on 16 vCPUs (AMD EPYC).", "Together these used 34 vCPU-minutes.", "Of these, the runs added for a study of the band edges with spin–orbit coupling (methods run: r²SCAN+SOC) used 28 vCPU-minutes.", "A calculation may also rest on runs that weren't added for it."]}}